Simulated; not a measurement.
{"formula": "BaRuRhP2", "space_group": "I-4m2", "property": "electric field gradients and quadrupole couplings", "method": {"name": "r²SCAN", "program": "dft", "known_error": "In our tests on 74 crystals, 83 quadrupole couplings of various elements lay typically 10% from the measured ones, and within 25% four times in five, though small ones can be far off."}, "notes": ["The gradients are for atoms at rest. Vzz is the tensor's principal value of largest size. A coupling is the size of eQVzz/h, for the isotope's tabulated quadrupole moment Q (Stone, IAEA, INDC(NDS)-0833, 2021)."], "caution": "Some of these results are doubtful; see the notes after them.", "values": {"sites": {"Ba": {"Vzz_1e21_V_per_m2": -10.2, "asymmetry": 0.0, "Vzz_axis": "along c", "isotope": "137Ba", "quadrupole_coupling_size_MHz": 58.1, "highest_NQR_line_MHz": 29.1}, "Ru": {"Vzz_1e21_V_per_m2": 1.41, "asymmetry": 0.0, "isotope": "101Ru", "quadrupole_coupling_size_MHz": 15.7, "highest_NQR_line_MHz": 4.7}, "Rh": {"Vzz_1e21_V_per_m2": 3.14, "asymmetry": 0.0}, "P": {"Vzz_1e21_V_per_m2": -2.42, "asymmetry": 0.78}}}, "structure": {"cell": {"a": 3.978, "c": 12.602}, "sites": [["Ba", "2a", 0, 0, 0], ["Ru", "2c", 0, 0.5, 0.25], ["Rh", "2d", 0, 0.5, 0.75], ["P", "4e", 0, 0, 0.3456]], "relaxed_in": "r²SCAN", "starting_structure": "a calculated one from the Open Quantum Materials Database"}, "ground_state": {"method": "r²SCAN", "program": "dft", "energy_above_hull_meV_per_atom": 0, "magnetic_order": "none"}, "notes_on_the_results": {"notes": ["At Ru, Rh and P, a coarser mesh of k-points may change the gradient by up to a quarter, or by 0.04 × 10²¹ V/m² where it is small."]}, "run_times": {"this_property": ["r²SCAN single point with electric field gradients, 2 runs (5 atoms): 24 s (1,944 k-points) and 41 s (3,969 k-points) on 4 vCPUs (AMD EPYC)."]}}